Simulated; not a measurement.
{"formula": "BN", "space_group": "F-43m", "property": "the optical frequencies, with the atoms that move in each", "method": {"name": "lattice dynamics at Γ, starting from the crystal as relaxed in HSE06", "program": "our DFT code", "run_in": "HSE06", "as_run": ["Our DFT code calculated the vibrations at Γ by perturbation theory in HSE06, for the relaxed crystal."], "in_general": "The harmonic frequencies at the zone centre of the primitive cell are calculated in the ground state's own method and magnetic order, for a metal or an insulator. They leave out the longitudinal shift, anharmonicity and the rest of the zone, so they can't show that a crystal is stable. Against 15 or more crystals' measurements, r²SCAN's and HSE06's highest frequency was typically 2 or 3% off, more if soft. Our DFT code gives the force constants, or VASP the forces on displaced atoms, from which our own scripts take them. The scripts impose the crystal's symmetry and the acoustic sum rule, and find the modes."}, "notes": ["Our DFT code calculated the vibrations at Γ by perturbation theory in HSE06, for the relaxed crystal."], "values": {"lowest_optical_vibration_at_Γ_in_cm⁻¹": 1082, "highest_vibration_at_Γ_without_the_longitudinal_shift_in_cm⁻¹": 1082}, "structure": {"cell": {"a": 3.596}, "sites": [["B", "4a", 0, 0, 0], ["N", "4c", 0.25, 0.25, 0.25]], "relaxed_in": "HSE06", "starting_structure": "a measured one from the Crystallography Open Database"}, "notes_on_the_results": {"notes": ["Optical vibrations at Γ in cm⁻¹: 1082 (×3). Its kinetic energy is 56% B and 44% N. In a polar crystal these are the transverse frequencies.", "Each element's frequency in cm⁻¹, if one of its atoms moved in every primitive cell, all in step, with the other atoms held, as a root mean square over sites and directions: B 813 and N 714. That leaves out the forces between an atom and its own copies, the nearest 2.5 Å away, so an atom that moved alone could be far faster. The root mean square of all the frequencies at Γ, with the three acoustic ones as zero, is 765 cm⁻¹."]}, "run_times": {"this_calculation": ["Our DFT code, HSE06 DFPT Γ-point phonons with their ground state (2 atoms, 9×9×9 k-mesh): 11 s on 16 vCPUs (Intel Xeon)."]}}